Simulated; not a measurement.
{"formula": "Tl2Mn2InSe6", "space_group": "C2/m", "property": "plasma frequency and Fermi velocity", "method": {"name": "r²SCAN+rVV10", "program": "The DFT code and BoltzTraP2 26.3.1", "known_error": "In our tests on 28 metals, its plasma frequencies missed the measured ones by 13% in the median and were mostly too high, most of all in the magnets Fe and FeSn, at 1.7 and 2.6 times the measured."}, "notes": ["BoltzTraP2 interpolated the bands from 4482 irreducible k-points. The sums over the Fermi surface are at 300 K, without spin–orbit coupling. The plasma frequency is Drude's, unscreened. All electrons are taken to have one mean free path λ, which isn't calculated. Correlations that make electrons heavier are left out.", "These are the figures of the magnetic order that is given, and can change much with that order.", "The remaining notes are on the crystal's structure and ground state.", "Without a U, r²SCAN+rVV10 can turn an insulating sulfide or selenide with moments into a metal, as r²SCAN did GaV₄S₈ in our tests, though most such metals had no gap in HSE06 either.", "r²SCAN+rVV10 can give a metal moments that are too large, or that the real one lacks, and can choose the wrong order."], "values": {"plasma_frequency_eV": 2.04, "rms_fermi_velocity_1e5_m_per_s": 3.47, "resistivity_times_mean_free_path_1e-16_ohm_m2": 45.2, "lowest_plasma_frequency_eV": 1.26, "highest_plasma_frequency_eV": 2.85, "resistivity_times_mean_free_path_along_best_axis_1e-16_ohm_m2": 26.3, "resistivity_times_mean_free_path_along_worst_axis_1e-16_ohm_m2": 95.7, "spin_polarisation_of_current_percent": 94}, "structure": {"cell": {"a": 6.561, "b": 11.378, "c": 7.723, "beta": 104.86}, "sites": [["Tl", "4g", 0, 0.1544, 0], ["Mn", "4h", 0, 0.331, 0.5], ["In", "2c", 0, 0, 0.5], ["Se", "4i", 0.3035, 0, 0.3112], ["Se", "8j", 0.2356, 0.1773, 0.6956]], "relaxed_in": "r²SCAN+rVV10", "starting_structure": "a calculated one from the Alexandria database"}, "ground_state": {"method": "r²SCAN+rVV10", "program": "dft", "energy_above_hull_meV_per_atom": 45, "magnetic_order": "ferromagnetic"}, "notes_on_the_results": {"notes": ["The plasma frequency is 2.85 eV at 8° from [10−1], 1.68 at 18° from [101] and 1.26 along b, with a root mean square of 2.04.", "The resistivity times λ is 26.3 × 10⁻¹⁶ Ω m² at 10° from [10−1], 55.6 at 19° from [101] and 95.7 along b, with a harmonic mean of 45.2.", "The mean plasma frequency is 2.01 eV for the majority spin and 0.35 eV for the minority spin, which add in squares. In these sums the two spins have 0.32 and 0.01 states per eV and atom, with root-mean-square velocities of 3.50 and 2.93 × 10⁵ m/s. With one relaxation time, the current's spin polarisation is 94%, in favour of the majority spin."]}, "run_times": {"this_property": ["r²SCAN+rVV10 single point with band energies, 17 runs (11 atoms, 384 k-points, spin-polarised): from 19 s (bands at 88 k-points) to 3.0 min (bands at 320 k-points) on 16 vCPUs, summing to 24 min.", "BoltzTraP2, band interpolation and Boltzmann transport, 4 runs (11 atoms, 6 bands): from 4 s (88 irreducible k-points) to 14 s (1,581 irreducible k-points) on 4 vCPUs (AMD EPYC), summing to 26 s.", "BoltzTraP2, band interpolation and Boltzmann transport (11 atoms, 6 bands, 4,482 irreducible k-points): 48 s on 32 vCPUs (AMD EPYC).", "Together these used 6.8 vCPU-hours."]}}